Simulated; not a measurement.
{"formula": "AgAs2", "space_group": "P2_1/c", "property": "elastic stiffness", "method": {"name": "r²SCAN, from the stresses under strains of about 1% with the atoms relaxed, at 0 K", "program": "dft", "known_error": "In our tests of r²SCAN on semiconductors and insulators without moments, the bulk modulus was typically 6% from the measured one (167 crystals), and the shear modulus 4%, mostly too high (57)."}, "notes": ["The constants are the independent ones, in Voigt's notation, with x along a and y in the plane of a and b.", "The first three moduli are a polycrystal's, as Hill's means of Reuss's and Voigt's bounds, and they give the sound speeds and the Debye temperature. The hydrostatic bulk modulus is a single crystal's, in the limit of zero pressure. The minimum conductivity is Cahill's estimate of what vibrations alone would carry in the same solid fully disordered, at high temperature, and isn't the crystal's.", "An elastically stable crystal can still have unstable vibrations."], "values": {"bulk_modulus_GPa": 56.4, "shear_modulus_GPa": 22.4, "young_modulus_GPa": 59.3, "poisson_ratio": 0.32, "elastically_stable": true, "elastic_constants_GPa": {"C11": 80.8, "C12": 46.8, "C13": 45.5, "C22": 88.9, "C23": 40.8, "C33": 79.6, "C44": 27.5, "C55": 31.6, "C66": 24.5, "C15": 1.3, "C25": -4.7, "C35": -15.4, "C46": -11.2}, "density_g_per_cm3": 6.24, "hydrostatic_bulk_modulus_GPa": 55.4, "bulk_modulus_bounds_GPa": [55.4, 57.3], "shear_modulus_bounds_GPa": [20.3, 24.5], "universal_anisotropy_index": 1.1, "bulk_over_shear_modulus": 2.52, "young_moduli_along_x_y_z_GPa": [43.8, 57.9, 43.5], "linear_compressibilities_along_x_y_z_per_TPa": [4.7, 5.33, 8.01], "longitudinal_sound_speed_km_per_s": 3.72, "transverse_sound_speed_km_per_s": 1.89, "mean_sound_speed_km_per_s": 2.12, "debye_temperature_K": 223, "minimum_lattice_thermal_conductivity_W_per_m_K": 0.52}, "structure": {"cell": {"a": 6.414, "b": 5.491, "c": 8.444, "beta": 112.67}, "sites": [["Ag", "4e", 0.152, 0.0236, 0.4173], ["As", "4e", 0.2544, 0.7284, 0.7], ["As", "4e", 0.4022, 0.1071, 0.0803]], "relaxed_in": "r²SCAN", "starting_structure": "a calculated one from the Alexandria database"}, "ground_state": {"method": "r²SCAN", "program": "dft", "energy_above_hull_meV_per_atom": 33, "magnetic_order": "none"}, "notes_on_the_results": {"notes": ["The remaining notes are on the crystal's structure and ground state.", "At its size, the gap in r²SCAN is typically 20 to 40% too narrow, by our tests, and can be under half the real one."]}, "run_times": {"this_property": ["r²SCAN relaxation in a fixed cell for the elastic constants, 9 runs (12 atoms, 200 k-points): from 24 s (3 steps) to 52 s (5 steps) on 16 vCPUs (AMD EPYC), summing to 5.9 min.", "r²SCAN single point for the elastic constants (12 atoms, 200 k-points): 11 s on 16 vCPUs (AMD EPYC).", "Together these used 97 vCPU-minutes."]}}